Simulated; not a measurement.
{"formula": "NiAs2", "space_group": "Pa-3", "property": "Seebeck coefficient against doping and temperature", "of": {"carriers": "holes"}, "method": {"name": "Boltzmann equation at a constant relaxation time, on HSE06's bands with spin–orbit coupling, as our own script fitted them to its levels and r²SCAN's", "program": "The DFT code and BoltzTraP2 26.3.1", "known_error": "In our tests on five undoped semimetals at 300 K, it had the wrong sign in two, and missed the measured coefficients by 8 to 79 μV/K, while it gave another, Fe₂VAl, a false gap of about 1 eV. In later tests with the DFT code on ScAs and WSi₂, whose bands overlap by over 1 eV, it had the right signs, and missed their small coefficients by up to 7 μV/K. Our only test on a doped crystal whose bands overlap by over 0.1 eV in r²SCAN was Cu₃SbSe₄, which is really a semiconductor, and there it missed measured coefficients by up to 370 μV/K."}, "notes": ["BoltzTraP2 interpolated the bands from 639 k-points that symmetry leaves distinct, and misses further points near the edges by about 5 meV.", "Each mass is that of one parabolic band with as many holes and the same conductivity or Seebeck coefficient. Those are of the holes alone, and count the undoped crystal's own among them.", "While one sign of carrier conducts, the coefficient depends on how the relaxation time changes with energy, and not on its length. The second set of values has scattering in proportion to the density of states, which in doped crystals missed measurements by more, nearly always falling short, and sometimes had the wrong sign. Among undoped semimetals it had the measured sign in CoSi, NbP, NbAs, TaAs and ScAs, but on r²SCAN's bands not in Fe₂VAl.", "Doping only moves the Fermi level in the static crystal's bands, which is crude at 10²¹ per cm³. Phonon drag and polarons are left out, and whether the crystal can be so doped or so heated isn't calculated.", "The remaining notes are on the crystal's structure and ground state.", "The measured crystal that matches it was made under high pressure, and may be only metastable at normal pressure.", "A real form can lie above another if it is made at high pressure or temperature. DFT can also misrank two forms, as r²SCAN puts rutile above anatase, and hcp Co above bcc."], "caution": "Some of these results are doubtful; see the notes after them.", "values": {"net_doping_per_cm3": [1e+18, 1e+19, 1e+20, 1e+21], "seebeck_coefficient_microvolt_per_K": {"300 K": [32, 32, 33, 30], "600 K": [49, 49, 51, 51], "900 K": [53, 53, 55, 61]}, "seebeck_coefficient_with_scattering_by_density_of_states_microvolt_per_K": {"300 K": [17, 17, 18, 21], "600 K": [23, 23, 26, 39], "900 K": [27, 27, 30, 47]}, "conductivity_over_relaxation_time_1e18_per_ohm_m_s": {"300 K": [120, 120, 120, 170], "600 K": [130, 130, 130, 170], "900 K": [140, 140, 140, 180]}, "undoped_seebeck_coefficient_microvolt_per_K": {"300 K": 32, "600 K": 49, "900 K": 53}, "undoped_seebeck_coefficient_with_scattering_by_density_of_states_microvolt_per_K": {"300 K": 17, "600 K": 23, "900 K": 27}, "undoped_conductivity_over_relaxation_time_1e18_per_ohm_m_s": {"300 K": 120, "600 K": 130, "900 K": 140}, "undoped_carriers_of_each_sign_per_cm3": {"300 K": 6.7e+20, "600 K": 7.4e+20, "900 K": 8.5e+20}, "fermi_level_below_the_valence_band_top_eV": {"300 K": [0.17, 0.17, 0.18, 0.25], "600 K": [0.16, 0.16, 0.17, 0.25], "900 K": [0.16, 0.16, 0.17, 0.25]}, "conductivity_mass_in_electron_masses": {"300 K": [0.24, 0.24, 0.24, 0.27], "600 K": [0.25, 0.25, 0.25, 0.28], "900 K": [0.27, 0.27, 0.27, 0.29]}, "seebeck_mass_in_electron_masses": {"300 K": [1.7, 1.7, 1.7, 1.8], "600 K": [1.7, 1.7, 1.7, 1.7], "900 K": [1.6, 1.6, 1.6, 1.6]}, "highest_power_factor_over_relaxation_time_1e10_W_per_m_K2_s": {"300 K": 15, "600 K": 45, "900 K": 66}, "doping_at_that_power_factor_per_cm3": {"300 K": 9e+20, "600 K": 1e+21, "900 K": 1e+21}, "seebeck_coefficient_at_that_power_factor_microvolt_per_K": {"300 K": 30, "600 K": 51, "900 K": 61}, "overlap_of_these_bands_eV": 0.51}, "structure": {"cell": {"a": 5.75}, "sites": [["Ni", "4a", 0, 0, 0], ["As", "8c", 0.3781, 0.3781, 0.3781]], "relaxed_in": "r²SCAN", "starting_structure": "a measured one from the Crystallography Open Database"}, "ground_state": {"method": "r²SCAN", "program": "dft", "energy_above_hull_meV_per_atom": 18, "magnetic_order": "none"}, "notes_on_the_results": {"notes": ["The bands are r²SCAN's, corrected by a fit to HSE06's own levels at 46 k-points. Near the edges the fit misses a point that is left out of it by about 8 meV, on average.", "The bands have an overlap of 0.51 eV, against an overlap of 0.37 eV in r²SCAN with spin–orbit coupling. A narrow gap or an overlap can change much with the method, and these results with it. HSE06 was made self-consistent on a thin k-mesh, which can widen a narrow gap by about 0.05 eV.", "Within 0.3 eV of their top, the valence bands have maxima at a point near k = (0.35, 0, 0.32) (12 valleys) and at a point near k = (0.26, 0, 0) (6 valleys, 0.01 eV lower). Here k is in the reciprocal axes of the conventional cell. Valleys with a barrier of under 15 meV between them count as one.", "If the real crystal has a gap, even HSE06 may leave it too narrow or closed, since the structure was relaxed without one, which can move the bonds that set it.", "The undoped crystal's own electrons and holes change the coefficient by 10 μV/K or more up to 10²¹ per cm³ at 300 K, up to 10²¹ at 600 K and up to 10²¹ at 900 K, and the second set's often at heavier doping and lower temperature too. Those values hang on the overlap, and on giving electrons and holes the same relaxation time.", "The undoped values hang on the overlap, and the coefficient above all on the assumption that electrons and holes have the same relaxation time.", "The highest power factor is sought among the dopings of 10¹⁷ to 10²¹ per cm³ that give the coefficient the carriers' own sign, and leave the Fermi level within 0.5 eV of the overlap. At 600 and 900 K it is still rising at one of those limits. At 300, 600 and 900 K its coefficient is under 100 μV/K in size, so the carriers' own conduction of heat would leave a poor thermoelectric.", "The remaining notes are on the crystal's structure and ground state.", "The crystal lies 18 meV per atom above another structure of this formula, a measured one (COD 9012572) in space group Pnnm."]}, "run_times": {"this_property": ["r²SCAN+SOC single point with band energies, 15 runs (12 atoms, 250 k-points): from 14 s (bands at 4 k-points) to 35 s (bands at 66 k-points) on 16 vCPUs (AMD EPYC), summing to 6.0 min.", "Gaussian-process model of a hybrid's correction to the bands, 4 runs: 3 s each on 4 vCPUs (Intel Xeon), summing to 12 s.", "HSE06+SOC single point with band energies, 6 runs (12 atoms, 3×3×3 k-mesh, light settings): from 49 s to 56 s (both of those: bands at 6 k-points) on 32 vCPUs (AMD EPYC), summing to 5.2 min.", "BoltzTraP2, band interpolation and Boltzmann transport (12 atoms, 12 bands, 639 irreducible k-points): 19 s on 4 vCPUs (Intel Xeon).", "BoltzTraP2, band interpolation and search for valleys (12 atoms, 12 bands, 639 irreducible k-points): 16 s on 4 vCPUs (Intel Xeon).", "Together these used 4.4 vCPU-hours."]}}